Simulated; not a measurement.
{"formula": "Cu4Ag3", "space_group": "I4/mmm", "property": "electric field gradients and quadrupole couplings", "method": {"name": "r²SCAN", "program": "dft", "known_error": "In our tests on 74 crystals, 83 quadrupole couplings of various elements lay typically 10% from the measured ones, and within 25% four times in five, though small ones can be far off."}, "caution": "Some of these results are doubtful; see the notes after them.", "values": {"sites": null}, "structure": {"cell": {"a": 2.848, "c": 24.095}, "sites": [["Cu", "4e", 0, 0, 0.1618], ["Cu", "4e", 0, 0, 0.2795], ["Ag", "2a", 0, 0, 0], ["Ag", "4e", 0, 0, 0.4124]], "relaxed_in": "r²SCAN", "starting_structure": "a calculated one from the Open Quantum Materials Database"}, "ground_state": {"method": "r²SCAN", "program": "dft", "energy_above_hull_meV_per_atom": 57, "magnetic_order": "none"}, "notes_on_the_results": {"notes": ["The gradients are for atoms at rest. Vzz is the tensor's principal value of largest size, in 10²¹ V/m², and η its asymmetry. C_Q is the size of eQVzz/h, for ⁶³Cu, which has spin 3/2 and Q = −220 mb (Stone, IAEA, INDC(NDS)-0833, 2021). A site's number counts its element's sites in the structure's order. None is given as a value, since a gradient at Cu didn't settle.", "The gradient at Cu1 didn't settle, since its Vzz of about −0.16 changes by 0.04 on a coarser mesh of k-points.", "At Cu2, Vzz = +0.149 along c and η = 0, so ⁶³Cu has C_Q = 0.794 MHz and its NQR line at 0.397 MHz. A coarser mesh of k-points changes it by 17%.", "By Löwdin's projections, Cu2's d orbitals hold 9.81 electrons, and dxy + dx²−y² − (dxz + dyz)/2 − dz² is 0.00, with z along the axis of Vzz. These counts move charge from anions to cations, so they compare only between sites with like neighbours, and to about 0.03 electron. A positive imbalance makes Vzz more positive, but uneven p orbitals, which aren't counted, often outweigh it.", "Vzz at other sites: Ag1 −0.27, Ag2 −0.22.", "At another element's site that isn't called unsure, a coarser mesh of k-points may change the gradient by up to a quarter, or by 0.04 × 10²¹ V/m² where it is small.", "The remaining notes are on the crystal's structure and ground state.", "The crystal's relaxation began in space group Immm with 7 atoms in the primitive cell, and ended within 0.03 Å of the higher symmetry of space group I4/mmm."]}, "run_times": {"this_property": ["r²SCAN single point with electric field gradients (7 atoms, 4,096 k-points): 14 s on 16 vCPUs (AMD EPYC).", "r²SCAN single point with electric field gradients (7 atoms, 2,048 k-points): 48 s on 4 vCPUs (Intel Xeon).", "r²SCAN single point (7 atoms, 900 k-points): 44 s on 4 vCPUs (Intel Xeon).", "Together these used 9.9 vCPU-minutes."]}}